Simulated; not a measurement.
{"material": "ZrO2, as a (011) film at -2% biaxial strain", "series": ["ZrO2, in a cell of 32 formula units, as a film at -2% strain: the film's plane changes", "Fluorite oxides, in a cell of 32 formula units, as a (011) film at -2% strain: the host changes", "ZrO2, in a cell of 32 formula units, as a (011) film: the strain changes"], "method": "Plane-wave PAW DFT in our DFT code, with static nuclei, in a neutral periodic cell of 32 formula units, Zr32O64. Structures were searched with the learned potential PET-MAD, which also proposed the steps, and relaxed on r²SCAN+rVV10's forces at the k-point (¼, ¼, ¼). Values in r²SCAN, PBEsol and LDA are each relaxed again in that functional, on its own lattice, and HSE06's are single points on the r²SCAN+rVV10 structures. Energies, gaps and charges are taken on four k-points that include Γ, after a search for lower electronic states, which also tries spin in the main method, and in the others if the gap is narrow. A gap is between the last filled and the first empty level there, a defect's included. The smooth cutoff is centred at 570 eV, or 510 eV in HSE06. The film is a bulk cell with no surfaces, whose plane is held at this strain from the same composition's stress-free polar phase (positive is tensile). It can stretch and shear out of that plane. The polar phase's long axis is a, its polar and spacer layers alternate along b, and its polar axis is c. Space groups are those of the pure oxides. Each phase was tested for a plateau by relaxing its atoms further, towards 0.001 eV/Å, and then its cell if they moved, and any fall of over 0.5 meV per formula unit was kept. Coordinations are Hoppe's effective ones, with their weighted bond lengths. Each rival phase is clamped to the same plane, in the lowest of the orientations that fit it best. The polar phase has the film's named orientation, and is listed again in its own lowest one, which is the fair match for its rivals. Lattices are in the first one's axes. The other methods keep the main one's orientations, which needn't be their lowest, as the functionals differ in how far they favour a denser one. A phase that wasn't found may last in an orientation that fits less well. Two cells' levels are lined up by the mean electrostatic potential at their O atoms. There is no vibrational, surface or interface energy.", "known_errors": ["The checks against measurements give mean differences, for r²SCAN+rVV10 unless another method is named. Our marks were set beforehand. A value's is in brackets, and changes between compositions or stresses have to be within 50% of their size, with 80% going the right way.", "The polar phase's lattice constants, against measured ones of HfO2 with Ce, Y or Zr and of ZrO2: 0.6% off on 16 values (mark 1%). This met our marks.", "The HSE06 gap, against a film of Hf0.5Zr0.5O2: 6% too high on 1 value (mark 10%). This met our marks.", "The tetragonal phase's energy over the monoclinic's at 0 K, against the heats of that change in hot HfO2 and ZrO2: 28% too high on 2 values (mark 30%); the change is 98% off. This missed our marks.", "Whether the dopants with which one lab found a high remanent polarisation (Y, La, Sr, Ba, Nd, Sm and Er) favour polar over monoclinic HfO2, at 6.25%, more than those with a low one (Al, Ga, In, Mg, Co and Ni): 42 of 42 pairs go the right way. This met our marks. The order within either group wasn't tested.", "Which way HfO2's phases move with more Y, Sr, Ba, Mg or Ce, against experiment: 5 of 6 go the right way. This met our marks. The wrong one is Mg's.", "Other dopants weren't checked, nor the effects of vacancies or strain.", "VASP's r²SCAN+rVV10 differs by 6% on 23 energies (of 36 meV per formula unit on average).", "In undoped crystals, on 33 energies (of 47 meV per formula unit on average), the differences from the RPA are 6% for r²SCAN+rVV10, 33% for r²SCAN, 13% for PBEsol, 35% for LDA and 50% for HSE06.", "A doped cell's stress-free phases are searched twice, the second time harder. So a lower form may remain.", "Another quasi-random arrangement of the dopants changed 84 energies between phases by 24% on average, and 28 meV per formula unit at most."], "energy_over_the_polar_phase_meV_per_formula_unit": {"monoclinic (P2₁/c)": {"r²SCAN+rVV10": -31.6, "r²SCAN": -48.4, "PBEsol": -43.5, "LDA": -27.0, "HSE06": -60.8, "methods_agree_on_the_sign": "yes"}, "antipolar orthorhombic (Pbca)": {"r²SCAN+rVV10": -18.2, "r²SCAN": -15.2, "PBEsol": -14.6, "LDA": -15.6, "HSE06": -13.3, "methods_agree_on_the_sign": "yes"}, "tetragonal (P4₂/nmc)": {"r²SCAN+rVV10": 10.3, "r²SCAN": 15.4, "PBEsol": 9.6, "LDA": -8.8, "HSE06": 15.3, "methods_agree_on_the_sign": "no"}, "best-oriented polar": {"r²SCAN+rVV10": 0.0, "r²SCAN": 0.0, "PBEsol": 0.0, "LDA": 0.0, "HSE06": 0.0, "methods_agree_on_the_sign": "too close to tell"}}, "lowest_of_these": {"r²SCAN+rVV10": "monoclinic", "r²SCAN": "monoclinic", "PBEsol": "monoclinic", "LDA": "monoclinic", "HSE06": "monoclinic"}, "changes": {"from": "ZrO2, as a (011) film at 0% biaxial strain", "the monoclinic (P2₁/c) phase's energy over that of the polar phase in the film's named orientation, in meV per formula unit": {"r²SCAN+rVV10": -96.9, "r²SCAN": -97.8, "PBEsol": -95.0, "LDA": -98.3, "HSE06": -100.7, "methods_agree_on_the_sign": "yes"}, "the antipolar orthorhombic (Pbca) phase's energy over that of the polar phase in the film's named orientation, in meV per formula unit": {"r²SCAN+rVV10": -4.8, "r²SCAN": -5.9, "PBEsol": -3.8, "LDA": -2.7, "HSE06": -6.8, "methods_agree_on_the_sign": "yes"}, "the tetragonal (P4₂/nmc) phase's energy over that of the polar phase in the film's named orientation, in meV per formula unit": {"r²SCAN+rVV10": -21.8, "r²SCAN": -18.7, "PBEsol": -23.1, "LDA": -31.5, "HSE06": -21.6, "methods_agree_on_the_sign": "yes"}, "the best-oriented polar phase's energy over that of the polar phase in the film's named orientation, in meV per formula unit": {"r²SCAN+rVV10": 0.0, "r²SCAN": 0.0, "PBEsol": 0.0, "LDA": 0.0, "HSE06": 0.0, "methods_agree_on_the_sign": "too close to tell"}, "the polar phase's gap, in eV": {"r²SCAN+rVV10": 0.06, "r²SCAN": 0.05, "PBEsol": 0.05, "LDA": 0.05, "HSE06": 0.06, "methods_agree_on_the_sign": "yes"}, "the polar phase's last filled and first empty levels, in eV": {"HSE06": [0.04, 0.1]}}, "phases": {"polar orthorhombic (Pca2₁)": {"search": "PET-MAD relaxed 1 start, of which 1 kept this phase, and r²SCAN+rVV10 refined 1.", "r²SCAN+rVV10": {"a_b_c_A": [5.165, 5.068, 5.072], "angles_deg": [87.8, 90.0, 90.0], "volume_per_cation_site_A3": 33.17, "by_element": {"Zr": {"coordination": 6.8, "bond_A": 2.134, "bader_charge_e": 2.69}, "O": {"coordination": 3.4, "bond_A": 2.133, "bader_charge_e": -1.34}}, "mean_anion_shifts_from_fluorite_A": {"tetragonal_along_a": 0.345, "polar_along_c": 0.3, "antipolar_along_c": 0.286}, "mean_stress_in_the_plane_GPa": -7.7}, "r²SCAN": {"a_b_c_A": [5.18, 5.077, 5.087], "angles_deg": [87.8, 90.0, 90.0]}, "PBEsol": {"a_b_c_A": [5.152, 5.058, 5.062], "angles_deg": [87.7, 90.0, 90.0]}, "LDA": {"a_b_c_A": [5.109, 5.025, 5.023], "angles_deg": [87.7, 90.0, 90.0]}, "gap_eV": {"r²SCAN+rVV10": 4.46, "r²SCAN": 4.45, "PBEsol": 3.92, "LDA": 3.95, "HSE06": 5.58}}, "monoclinic (P2₁/c)": {"search": "PET-MAD relaxed 2 starts, of which 2 kept this phase, and r²SCAN+rVV10 refined 2.", "r²SCAN+rVV10": {"a_b_c_A": [5.165, 5.154, 5.404], "angles_deg": [83.4, 90.0, 90.0], "volume_per_cation_site_A3": 35.74, "by_element": {"Zr": {"coordination": 6.5, "bond_A": 2.142, "bader_charge_e": 2.69}, "O": {"coordination": 3.3, "bond_A": 2.145, "bader_charge_e": -1.34}}, "mean_stress_in_the_plane_GPa": 4.0}, "r²SCAN": {"a_b_c_A": [5.18, 5.164, 5.419], "angles_deg": [83.5, 90.0, 90.0]}, "PBEsol": {"a_b_c_A": [5.152, 5.146, 5.393], "angles_deg": [83.4, 90.0, 90.0]}, "LDA": {"a_b_c_A": [5.109, 5.115, 5.348], "angles_deg": [83.4, 90.0, 90.0]}, "gap_eV": {"r²SCAN+rVV10": 4.43, "r²SCAN": 4.44, "PBEsol": 3.88, "LDA": 3.86, "HSE06": 5.51}, "last_filled_and_first_empty_levels'_shifts_from_the_polar_phase_eV": {"HSE06": [-0.12, -0.19]}}, "antipolar orthorhombic (Pbca)": {"search": "PET-MAD relaxed 5 starts, of which 5 kept this phase, and r²SCAN+rVV10 refined 2.", "r²SCAN+rVV10": {"a_b_c_A": [5.165, 5.04, 5.074], "angles_deg": [88.1, 90.0, 90.0], "volume_per_cation_site_A3": 33.0, "by_element": {"Zr": {"coordination": 6.8, "bond_A": 2.136, "bader_charge_e": 2.69}, "O": {"coordination": 3.4, "bond_A": 2.134, "bader_charge_e": -1.34}}, "mean_stress_in_the_plane_GPa": -7.5}, "r²SCAN": {"a_b_c_A": [5.18, 5.05, 5.088], "angles_deg": [88.1, 90.0, 90.0]}, "PBEsol": {"a_b_c_A": [5.152, 5.031, 5.063], "angles_deg": [88.0, 90.0, 90.0]}, "LDA": {"a_b_c_A": [5.109, 4.999, 5.024], "angles_deg": [88.0, 90.0, 90.0]}, "gap_eV": {"r²SCAN+rVV10": 4.37, "r²SCAN": 4.36, "PBEsol": 3.81, "LDA": 3.83, "HSE06": 5.51}, "last_filled_and_first_empty_levels'_shifts_from_the_polar_phase_eV": {"HSE06": [-0.12, -0.2]}}, "tetragonal (P4₂/nmc)": {"search": "PET-MAD relaxed 3 starts, of which 3 kept this phase, and r²SCAN+rVV10 refined 3.", "r²SCAN+rVV10": {"a_b_c_A": [5.165, 5.064, 5.064], "angles_deg": [87.9, 90.0, 90.0], "volume_per_cation_site_A3": 33.1, "by_element": {"Zr": {"coordination": 6.8, "bond_A": 2.154, "bader_charge_e": 2.7}, "O": {"coordination": 3.4, "bond_A": 2.153, "bader_charge_e": -1.35}}, "mean_stress_in_the_plane_GPa": -4.5}, "r²SCAN": {"a_b_c_A": [5.18, 5.076, 5.076], "angles_deg": [87.9, 90.0, 90.0]}, "PBEsol": {"a_b_c_A": [5.152, 5.051, 5.051], "angles_deg": [87.9, 90.0, 90.0]}, "LDA": {"a_b_c_A": [5.109, 5.011, 5.011], "angles_deg": [88.0, 90.0, 90.0]}, "gap_eV": {"r²SCAN+rVV10": 4.56, "r²SCAN": 4.56, "PBEsol": 3.97, "LDA": 3.98, "HSE06": 5.65}, "last_filled_and_first_empty_levels'_shifts_from_the_polar_phase_eV": {"HSE06": [-0.17, -0.1]}}, "best-oriented polar": {"search": "PET-MAD relaxed 6 starts, of which 6 kept this phase, and r²SCAN+rVV10 refined 4.", "r²SCAN+rVV10": {"a_b_c_A": [5.165, 5.068, 5.072], "angles_deg": [87.8, 90.0, 90.0], "volume_per_cation_site_A3": 33.17, "by_element": {"Zr": {"coordination": 6.8, "bond_A": 2.134, "bader_charge_e": 2.69}, "O": {"coordination": 3.4, "bond_A": 2.133, "bader_charge_e": -1.34}}, "mean_stress_in_the_plane_GPa": -7.7}, "r²SCAN": {"a_b_c_A": [5.18, 5.077, 5.087], "angles_deg": [87.8, 90.0, 90.0]}, "PBEsol": {"a_b_c_A": [5.152, 5.058, 5.062], "angles_deg": [87.7, 90.0, 90.0]}, "LDA": {"a_b_c_A": [5.109, 5.025, 5.023], "angles_deg": [87.7, 90.0, 90.0]}, "gap_eV": {"r²SCAN+rVV10": 4.46, "r²SCAN": 4.45, "PBEsol": 3.92, "LDA": 3.95, "HSE06": 5.58}, "last_filled_and_first_empty_levels'_shifts_from_the_polar_phase_eV": {"HSE06": [0.0, 0.0]}}, "non-polar orthorhombic (Pbcn)": {"not_found": "It wasn't found without stress, so it wasn't tried as a film."}}, "r²SCAN+rVV10_structure_of_the_polar_phase": {"cell_A": [[10.331, 0.0, 0.0], [0.0, 10.134, 0.18], [0.0, 0.214, 10.143]], "fractional_positions": {"Zr": "0.0143 0.0086 0.0012; 0.0143 0.0086 0.5012; 0.9843 0.2414 0.2488; 0.9844 0.2414 0.7488; 0.0143 0.5086 0.0012; 0.0143 0.5086 0.5012; 0.9844 0.7414 0.2488; 0.9843 0.7414 0.7488; 0.2357 0.0086 0.2512; 0.2356 0.0086 0.7512; 0.2657 0.2414 0.9988; 0.2657 0.2414 0.4988; 0.2356 0.5086 0.2512; 0.2357 0.5086 0.7512; 0.2657 0.7414 0.9988; 0.2657 0.7414 0.4988; 0.5143 0.0086 0.0012; 0.5143 0.0086 0.5012; 0.4843 0.2414 0.2488; 0.4844 0.2414 0.7488; 0.5143 0.5086 0.0012; 0.5143 0.5086 0.5012; 0.4844 0.7414 0.2488; 0.4843 0.7414 0.7488; 0.7357 0.0086 0.2512; 0.7357 0.0086 0.7512; 0.7657 0.2414 0.9988; 0.7657 0.2414 0.4988; 0.7356 0.5086 0.2512; 0.7357 0.5086 0.7512; 0.7657 0.7414 0.9988; 0.7657 0.7414 0.4988", "O": "0.1314 0.1465 0.1262; 0.1185 0.1465 0.3762; 0.1314 0.1465 0.6262; 0.1185 0.1465 0.8762; 0.0658 0.4134 0.1843; 0.1841 0.4133 0.4344; 0.0658 0.4134 0.6843; 0.1841 0.4133 0.9344; 0.1314 0.6465 0.1262; 0.1186 0.6465 0.3762; 0.1314 0.6465 0.6262; 0.1186 0.6465 0.8762; 0.0658 0.9134 0.1843; 0.1841 0.9133 0.4344; 0.0658 0.9134 0.6843; 0.1841 0.9133 0.9344; 0.3824 0.1067 0.1265; 0.3675 0.1067 0.3765; 0.3824 0.1067 0.6265; 0.3675 0.1067 0.8765; 0.3145 0.3402 0.1814; 0.4355 0.3401 0.4313; 0.3145 0.3401 0.6814; 0.4355 0.3401 0.9313; 0.3824 0.6067 0.1265; 0.3676 0.6067 0.3765; 0.3824 0.6067 0.6265; 0.3675 0.6067 0.8765; 0.3145 0.8401 0.1814; 0.4355 0.8401 0.4313; 0.3145 0.8402 0.6814; 0.4355 0.8401 0.9313; 0.6314 0.1465 0.1262; 0.6185 0.1465 0.3762; 0.6314 0.1465 0.6262; 0.6186 0.1465 0.8762; 0.5658 0.4134 0.1843; 0.6841 0.4133 0.4344; 0.5658 0.4134 0.6843; 0.6841 0.4133 0.9344; 0.6314 0.6465 0.1262; 0.6186 0.6465 0.3762; 0.6314 0.6465 0.6262; 0.6185 0.6465 0.8762; 0.5658 0.9134 0.1843; 0.6841 0.9133 0.4344; 0.5658 0.9134 0.6843; 0.6841 0.9133 0.9344; 0.8824 0.1067 0.1265; 0.8676 0.1067 0.3765; 0.8824 0.1067 0.6265; 0.8676 0.1067 0.8765; 0.8145 0.3402 0.1814; 0.9355 0.3401 0.4313; 0.8145 0.3401 0.6814; 0.9355 0.3401 0.9313; 0.8824 0.6067 0.1265; 0.8675 0.6067 0.3765; 0.8824 0.6067 0.6265; 0.8675 0.6067 0.8765; 0.8145 0.8401 0.1814; 0.9355 0.8401 0.4313; 0.8145 0.8401 0.6814; 0.9355 0.8401 0.9313"}}, "run_times": ["one phase's search with PET-MAD, and its r²SCAN+rVV10 relaxations in our DFT code, 5 runs (96 atoms): 53 to 155 s each on 4 vCPUs (AMD EPYC).", "tighter r²SCAN+rVV10 relaxations of the phases in our DFT code, 6 runs (96 atoms): 41 to 71 s each on 8 vCPUs (AMD EPYC, AMD EPYC 9755).", "one phase's r²SCAN+rVV10 relaxations in our DFT code as a clamped film, with starts and steps from PET-MAD, 5 runs (96 atoms): 90 to 508 s each on 8 vCPUs (AMD EPYC 9755, Intel Xeon).", "r²SCAN+rVV10 single points in our DFT code, with a search for lower electronic states and Bader charges (96 atoms): 1,407 s on 8 vCPUs (AMD EPYC 9755).", "the phases, bands and saddle relaxed again in r²SCAN, in our DFT code, with steps from PET-MAD (96 atoms): 1,354 s on 8 vCPUs (AMD EPYC 9755).", "tighter r²SCAN relaxations of the phases in our DFT code (96 atoms): 214 s on 8 vCPUs (AMD EPYC 9755).", "r²SCAN single points in our DFT code, with a search for lower electronic states (96 atoms): 632 s on 8 vCPUs (AMD EPYC 9755).", "the phases, bands and saddle relaxed again in PBEsol, in our DFT code, with steps from PET-MAD (96 atoms): 999 s on 8 vCPUs (AMD EPYC 9755).", "tighter PBEsol relaxations of the phases in our DFT code (96 atoms): 214 s on 8 vCPUs (AMD EPYC 9755).", "PBEsol single points in our DFT code, with a search for lower electronic states (96 atoms): 151 s on 8 vCPUs (AMD EPYC 9755).", "the phases, bands and saddle relaxed again in LDA, in our DFT code, with steps from PET-MAD (96 atoms): 1,120 s on 8 vCPUs (AMD EPYC 9755).", "tighter LDA relaxations of the phases in our DFT code (96 atoms): 127 s on 8 vCPUs (AMD EPYC 9755).", "LDA single points in our DFT code, with a search for lower electronic states (96 atoms): 130 s on 8 vCPUs (AMD EPYC 9755).", "HSE06 single points in our DFT code, with a search for lower electronic states (96 atoms): 54 s on one H100."]}